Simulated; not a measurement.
{"formula": "NiCr2O4", "space_group": "Ima2", "property": "magnetic ground state among collinear orders", "method": {"name": "r²SCAN+U (U = 2.4 eV on Ni and 1 eV on Cr)", "program": "dft", "known_error": "On oxides and halides with a U in our tests, it told rightly whether a magnet has a net moment or is an antiferromagnet in 158 of 184, missed measured ordered moments by 0.3 μB on average, and gave an order to 10 of 11 that really have none. Its competing phases and elements may have used any of our builds. Put on one zero, their energies agreed within 0.13 meV per atom in nine of ten, but about one magnetic run in fifty ended in another state."}, "notes": ["The moments are spins alone, and a site's is that within a sphere whose radius is about 0.4 of its atom's shortest bond.", "A label such as Cr2 counts that element's sites, in the structure's order.", "In our tests on oxides, the gap in r²SCAN with a U missed measured ones by 0.5 eV on average, and was about as often too wide as too narrow.", "With a U, an order of the d orbitals can distort a crystal far more than it really does."], "caution": "Some of these results are doubtful; see the notes after them.", "values": {"magnetic_order": "antiferromagnetic", "kind_of_order_is_decided_in_this_method": false, "net_moment_μB_per_formula_unit": 0.0, "site_moments_μB": {"Ni": [1.66, -1.66], "Cr2": [2.41, -2.41], "Cr1": [2.45, -2.45], "O1": [0.04, -0.04], "O2": [0.04, -0.04]}, "list_of_orders": [{"order": "Cr opposed to Ni (spins opposed in none of the Cr–Cr pairs at 2.94 Å, none at 2.96 Å, none at 2.98 Å and all of the Cr–Ni pairs at 3.47 Å)", "energy_meV_per_magnetic_atom": -43}, {"order": "spins opposed in 2/3 of the Cr–Cr pairs at 2.94 Å, half at 2.96 Å, none at 2.98 Å and 3/4 of the Cr–Ni pairs at 3.47 Å", "energy_meV_per_magnetic_atom": -43}, {"order": "the ground state's order (spins opposed in 2/3 of the Cr–Cr pairs at 2.94 Å, half at 2.96 Å, none at 2.98 Å and 7/12 of the Cr–Ni pairs at 3.47 Å)", "energy_meV_per_magnetic_atom": -41}, {"order": "parallel spins", "energy_meV_per_magnetic_atom": 0}]}, "measured": ["Measured on NiCr2O4 (spinel, Fd-3m): saturation moment per atom 0.0471 μB (4 K).", "Measured on NiCr2O4 (spinel, Fd-3m): saturation moment per atom 0.0471 μB.", "Measured on NiCr2O4 (spinel, Fd-3m): saturation moment per atom 0.043 μB."], "structure": {"cell": {"a": 6.063, "b": 8.172, "c": 5.83}, "sites": [["Ni", "4b", 0.25, 0.1336, 0], ["Cr", "4a", 0, 0, 0.4994], ["Cr", "4b", 0.25, 0.7484, 0.2444], ["O", "4b", 0.25, 0.5045, 0.224], ["O", "4b", 0.25, 0.5085, 0.7734], ["O", "8c", 0.0291, 0.7428, 0.9958]], "relaxed_in": "r²SCAN+U (U = 2.4 eV on Ni and 1 eV on Cr)", "starting_structure": "a measured one from the Crystallography Open Database"}, "ground_state": {"method": "r²SCAN+U", "program": "dft", "energy_above_hull_meV_per_atom": 22}, "notes_on_the_results": {"notes": ["By their coarse meshes of k-points, the list's energies can be several meV off.", "The crystal's structure is within 0.1 Å of space group Imma.", "The crystal's relaxation began in space group I4_1/amd with 14 atoms in the primitive cell, and didn't keep that symmetry.", "The magnetic order is undecided, since the lowest states are too close to rank with confidence. One of them has a net moment of 4.0 μB per formula unit, and the values are for another. Spins are opposed in all of the Cr1–Cr2 pairs at 2.91 Å and in all of the Cr2–Cr2 pairs at 2.92 Å. The spins form (001) layers 1.5 Å apart, two up and two down. In the usual tetragonal axes of the undistorted crystal, they are (100) layers.", "This is the lowest state found from 23 collinear starts. The list's distances and energies, per Ni or Cr atom, are from rougher runs with fewer k-points, on the structure relaxed from parallel spins. With the two compared states relaxed and with the full k-points, this state lies 50 meV per Ni or Cr atom below parallel spins. The order that is lowest in the list has no final run to set against this one, so the pattern of the opposed spins is in doubt. In rougher runs, whose k-points may differ, another magnetic order lies only 0.6 meV per Ni or Cr atom above the one that is given, and has a gap in r²SCAN+U that is about 0.5 eV narrower. The list leaves out further states, from −41 up.", "The electrons with a U may settle in several states, and this is the lowest that a search found in this cell. The orbitals with a U have less symmetry than the starting structure, and the atoms were free to follow. A run that starts from free atoms' orbitals, with high parallel spins, ends instead in another insulating state. That lies 53 meV per atom above the lowest state that a search of the orbitals finds, with both on a starting guess that a learned potential had relaxed and DFT hadn't."]}}